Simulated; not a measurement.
{"formula": "BiSiTe3", "space_group": "P-31m", "property": "point defect", "of": {"defect": "I on Te's site"}, "method": {"name": "r²SCAN+rVV10 supercell at one k-point, searched from several starting structures in PBEsol, corrected for its size, and set against HSE06's band edges", "program": "VASP 6.6.1, with our DFT code for the band edges and the permittivity, and pydefect 0.10.1 for the correction", "known_error": "Twenty donors' levels were 0.15 eV from measured ones on average, but the seven deeper than 0.1 eV were 0.4 off and the worst 1.4; formation energies were 0.5 eV off for Schottky and Frenkel pairs, nearly all in halides, and a like calculation of neutral oxygen vacancies was 0.8 eV off."}, "notes": ["Charges from +1 to −1 were calculated, in a supercell of 50 atoms whose images lie 10.3 Å apart. There, at one mean-value k-point, away from Γ, VASP relaxed ten defect structures with PBEsol, and then, with r²SCAN+rVV10, the best at each charge that the defect held. A relaxation stops, often at its first step in the second functional, once it is predicted to gain under 4 meV more in the first or 8 meV in the second, and that gain is counted. One that runs out of steps may have up to 50 meV left. The size correction (after Kumagai and Oba) uses a static permittivity of 10 to 34 by axis.", "I₂ is taken as no richer than at 1000 K and 1 bar, and all else is at 0 K.", "Only the nearest neighbours are listed, so longer bonds may be left out.", "The remaining notes are on the crystal's structure and ground state.", "The ground state's two gaps alone don't show whether spin–orbit coupling has inverted the bands.", "Without spin–orbit coupling, the gap in r²SCAN+rVV10 of a compound of Pb, Bi or Po can be far wider than the real one, as it is in PbTe and Bi₂Te₃.", "With spin–orbit coupling a gap in r²SCAN+rVV10 is usually too narrow, unless the bands are inverted, so it needn't be nearer the real one than the gap without."], "caution": "Some of these results are doubtful; see the notes after them.", "values": {"host_band_gap_eV": 1.18, "stable_charges": [1, -1], "transition_levels": [{"charges": "+1/-1", "above_valence_band_eV": 0.96, "below_conduction_band_eV": 0.21}], "formation_energy_with_fermi_level_at_valence_band_top_eV": {"+1": 0.56, "-1": 2.49}, "formation_energy_with_fermi_level_in_mid_gap_eV": 1.15, "growth_for_these_energies": {"favours_the_defect": "most", "chemical_potentials_from_elements_at_0_K_eV": {"I": -1.06, "Te": -0.29}, "in_equilibrium_with": ["I₂ gas at 1000 K and 1 bar", "elemental Si", "solid Bi₂Te₃ from the Materials Project"]}}, "structure": {"cell": {"a": 7.294, "c": 7.306}, "sites": [["Bi", "2c", "1/3", "2/3", 0], ["Si", "2e", 0, 0, 0.1584], ["Te", "6k", 0.3265, 0, 0.2725]], "relaxed_in": "r²SCAN+rVV10", "starting_structure": "a calculated one, made by putting other elements into a structure from the Materials Project or the Crystallography Open Database and relaxing it with the learned potential PET-OMat"}, "ground_state": {"method": "r²SCAN+rVV10", "program": "our DFT code", "energy_above_hull_meV_per_atom": 0, "magnetic_order": "none"}, "notes_on_the_results": {"notes": ["Aligned by the mean electrostatic potential, HSE06's valence-band top lies 0.16 eV below r²SCAN+rVV10's, and its conduction-band bottom 0.08 eV above r²SCAN+rVV10's, whose gap is 0.94 eV with the supercell's settings. These values leave out spin–orbit coupling, which narrows the ground state's gap by 0.71 eV. Unless it is said below, a deep level stays put while those edges move, so its depth changes by that edge's shift.", "The level (+1/−1) takes more than one electron at once (negative U), and there the charge 0 lies 0.17 eV higher with its electron self-trapped (and its self-interaction taken out).", "At a charge of +1, it has 1 Si at 2.58 Å, where Te had 1 Si at 2.52 Å. At a charge of −1, it has 1 Si at 2.51 Å, where Te had 1 Si at 2.52 Å, and lies 0.7 Å off the site.", "These further numbers aren't settled. The distortion that traps the electron costs 0.52 eV, so that its light would peak at 0.61 eV.", "With the Fermi level at the valence-band top, the formation energy is 1.69 eV at a charge of 0. By these runs that charge is never stable."]}, "run_times": {"this_property": ["Our DFT code, r²SCAN single point, 2 runs (10 atoms): 8 s (4×4×4 k-mesh) and 16 s (5×5×5 k-mesh) on 4 vCPUs (Intel Xeon).", "Our DFT code, r²SCAN single point with band energies, 3 runs (10 atoms, 4×4×4 k-mesh): from 8 s (bands at 10 k-points) to 12 s (bands at 34 k-points) on 4 vCPUs, summing to 29 s.", "Our DFT code, HSE06 single point with band energies (10 atoms, 4×4×4 k-mesh, bands at 2 k-points): 2.0 min on 16 vCPUs (Intel Xeon).", "Our DFT code, r²SCAN DFPT Γ-point phonons, permittivity and Born charges with their ground state (10 atoms, 81 k-points, 375-point k-mesh for the density and further k-points of its own for the field's response): 5.4 min on 4 vCPUs (AMD EPYC).", "pydefect, finite-size charge corrections, 21 runs: 2 to 5 s each on 4 vCPUs, summing to 68 s.", "Its runs, timed or not, include those on the perfect crystal, and any on an element, but not those behind its hull of competing phases."]}}